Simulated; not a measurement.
{"formula": "Na3Tl2NbSe6", "space_group": "C2/m", "property": "Bader charges", "method": {"name": "r²SCAN+rVV10, with Bader's analysis of the density", "program": "our DFT code", "known_error": "In our tests on over 100 crystals, our DFT code's and VASP's mean charges of an element differed by 0.01 e in the median, and by about 0.3 e at most, in perchlorates, where our DFT code's match a calculation with all the electrons."}, "notes": ["Sites are numbered by element in the order of the structure's list, and are given only where an element's atoms differ by 0.05 e or more.", "A Bader charge is not an oxidation state: in a salt it's usually smaller, and in an alloy it also counts how the atoms share the space.", "Our own script averages the atoms' charges, and gives any maximum of the density on a bond between two like atoms of a non-metal or metalloid to those atoms.", "Electrons between the atoms, as in an electride, count as an atom's unless the density has a maximum there.", "The values leave out spin–orbit coupling."], "values": {"mean_charges_e": {"Na": 0.86, "Tl": 0.71, "Nb": 1.82, "Se": -0.97}, "charges_of_unlike_sites_e": {"Se1": -0.93, "Se2": -0.99}, "mean_basin_volumes_Å3": {"Na": 9.7, "Tl": 23.5, "Nb": 13.7, "Se": 34.0}}, "structure": {"cell": {"a": 7.131, "b": 12.329, "c": 7.101, "beta": 109.89}, "sites": [["Na", "2a", 0, 0, 0], ["Na", "4g", 0, 0.3218, 0], ["Tl", "4h", 0, 0.1649, 0.5], ["Nb", "2d", 0, 0.5, 0.5], ["Se", "4i", 0.28, 0, 0.727], ["Se", "8j", 0.2251, 0.3498, 0.7272]], "relaxed_in": "r²SCAN+rVV10", "starting_structure": "a calculated one from the Alexandria database"}, "ground_state": {"method": "r²SCAN+rVV10", "program": "our DFT code", "energy_above_hull_meV_per_atom": 23, "magnetic_order": "none"}, "run_times": {"this_property": ["Our DFT code, r²SCAN+rVV10 single point with Bader charges (12 atoms, 288 k-points): 33 s on 16 vCPUs (Intel Xeon)."]}}